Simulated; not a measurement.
{"formula": "Na2PdBr6", "space_group": "P2_1/c", "property": "refractive index and optical absorption", "method": {"name": "r²SCAN+rVV10 by independent particles, moved to HSE06's gap, without excitons, local fields, phonons or spin–orbit coupling", "program": "dft", "known_error": "In our tests on 54 crystals with direct gaps over 1.2 eV, it missed the refractive index measured below the gap by 3% on average, while Abbe numbers were about a quarter too high, and absorption near the edge was often only half the measured."}, "notes": ["The onsets share the error of HSE06's gap. In our tests on nine compounds of Pd, Pt or Ir without moments, none an oxide, fluoride or chloride, HSE06 missed the measured gap by 0.3 eV on average, either way.", "The remaining notes are on the crystal's structure and ground state.", "In our tests on compounds of Rh, Ir, Pd, Pt or Au with oxygen or a halogen, the gap in r²SCAN+rVV10 was typically 30 to 50% narrower than HSE06's, which may itself be too wide."], "caution": "Some of these results are doubtful; see the notes after them.", "structure": {"cell": {"a": 6.798, "b": 7.07, "c": 11.873, "beta": 124.11}, "sites": [["Na", "4e", 0.2892, 0.0923, 0.7591], ["Pd", "2a", 0, 0, 0], ["Br", "4e", 0.1349, 0.0113, 0.2427], ["Br", "4e", 0.2288, 0.7026, 0.0458], ["Br", "4e", 0.3517, 0.1911, 0.0554]], "relaxed_in": "r²SCAN+rVV10", "starting_structure": "a calculated one from the Open Quantum Materials Database"}, "values": {"refractive_index_at_long_wavelengths": 2.53, "electronic_permittivity": 6.42, "refractive_index_at_589_nm": 4.1, "refractive_index_at_589_nm_by_polarisation": {"at 47° from a": 3.97, "along b": 4.08, "at 13° from c": 4.24}, "birefringence_at_long_wavelengths": 0.057, "birefringence_at_589_nm": 0.262, "abbe_number": null, "onset_of_direct_absorption_at_1_per_μm_eV": 1.94, "onset_above_band_gap_eV": 0.09, "onset_of_direct_absorption_at_10_per_μm_eV": 2.05, "direct_absorption_at_589_nm_per_μm": 18, "efficiency_of_an_ideal_solar_cell_0.5_μm_thick_by_direct_absorption_percent": 23.0}, "ground_state": {"method": "r²SCAN+rVV10", "program": "dft", "energy_above_hull_meV_per_atom": 0, "magnetic_order": "none"}, "notes_on_the_results": {"notes": ["Every transition is moved up by 0.57 eV, which makes the least direct gap 1.87 eV, as in HSE06. The band gap in HSE06 is 1.85 eV, and without phonons nothing is absorbed between the two.", "The transition across r²SCAN+rVV10's least direct gap, at Γ, is weak: its Kane energy 2|p|²/m is 0.04 eV, as a mean over polarisations. That is summed over the 2 transitions within about 0.03 eV of the lowest. The first transition at that point whose mean Kane energy is 1 eV or more lies 0.57 eV higher.", "The polarisations' onsets lie close together: their spread, from where one reaches 1 per μm to where all do, is 0.04 eV.", "Up to 9 eV, the mean ε₂, smoothed by 0.1 eV, has peaks of 15 at 2.4 eV and 5.3 at 4.5 eV.", "Light of 589 nm lies above the direct gap, so the index there is the real part of a complex one, which we haven't tested and which can change fast with the wavelength. The mean index doesn't rise from 656 nm to 486, where it is 3.43 and 2.19, so it has no Abbe number.", "Sunlight (AM1.5G) offers 18.3 mA/cm² above the band gap of 1.85 eV, of which a film 500 nm thick on a mirror, with no reflection at its front, absorbs 16.2. With only the radiative loss of a perfect absorber with that gap, a film's efficiency would be 23.0%.", "Spin–orbit coupling, which is left out, narrows the least direct gap by 0.18 eV, and may move the onsets by as much."]}, "run_times": {"this_property": ["HSE06 single point with band energies (18 atoms, 36 k-points, bands at 8 k-points): 21 s on 32 vCPUs (AMD EPYC).", "r²SCAN+rVV10 single point with independent-particle optics (18 atoms, 36 k-points, 18-point k-mesh for the optics, 173 bands, k·p interpolation between the k-points): 50 s on 4 vCPUs (Intel Xeon).", "r²SCAN+rVV10 single point with independent-particle optics (18 atoms, 36 k-points, 1 k-point for the optics, 38 empty bands): 33 s on 4 vCPUs (Intel Xeon).", "Together these used 17 vCPU-minutes."]}}